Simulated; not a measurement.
{"formula": "SmPtAl", "space_group": "Pnma", "property": "electron–phonon coupling and superconductivity", "method": {"name": "Harmonic phonons and their coupling to the electrons by linear response in r²SCAN, without spin–orbit coupling, and then the isotropic Eliashberg equations, with an assumed μ* of 0.13, the conventional value (arXiv:cond-mat/9604124), which we take at the phonons' root mean square energy", "program": "our DFT code", "known_error": "In our tests on 39 superconductors it gave 0.3 to 5.5 times the measured transition temperature, and typically 1.3 times, on 20 its λ was typically 1.5 times the value inferred from experiment, and a few metals that hardly superconduct, or don't, got transitions of up to 12 K, but no crystal in those tests has 4f moments."}, "notes": ["The mesh of phonons stands for a supercell 12 Å wide. The electrons' smearing of 0.4 eV, with which the phonons were calculated, can hide a weak charge-density wave. For the sums over the Fermi surface, the phonons and their coupling were interpolated onto a much denser mesh.", "With an eighth of the points on the mesh for the Fermi surface, λ comes out within 1%, and the transition within 0.1 K. The full mesh's density of states is within 3% of the converged one. The phonons' own mesh wasn't refined. At q = (0, 0, 0.5), q = (0, 0.5, 0.5), q = (0.5, 0, 0.5) and q = (0.5, 0.5, 0.5) in the reciprocal axes of the cell that is given, where a distortion would double the primitive cell, the phonons are merely interpolated, so an instability there could be missed.", "The 4f moments of Sm, which would break the pairs and could remove any transition, are left out. Spin–orbit coupling is left out, which may matter with Pt.", "Our own script gets the gap at 0 K, which is Δ and not 2Δ, from the isotropic transition by Mitrović's fit, the coherence length from that gap, and the penetration depth from λ and the plasma energy, as means over directions for a crystal without defects.", "The remaining notes are on the crystal's structure and ground state.", "Sm is calculated as trivalent, with its 4f electrons held in the core, so their moment and levels are left out. Its PAW file is pslibrary's, regenerated with an added f projector that was set by agreement with VASP.", "The ground state's values with spin–orbit coupling are our DFT code's without it, plus the changes that VASP finds in r²SCAN, since our DFT code can't add it with our PAW files that hold 4f electrons in the core."], "caution": "Some of these results are doubtful; see the notes after them.", "values": {"electron_phonon_coupling_lambda": 0.55, "lambda_by_the_element_that_moves": {"Sm": 0.21, "Pt": 0.26, "Al": 0.09}, "three_lowest_branches_share_of_lambda_percent": 29, "most_strongly_coupled_share_of_the_zone_that_gives_half_of_lambda_percent": 39, "superconducting_temperature_without_4f_moments_K": 1.2, "superconducting_temperature_at_other_mu_star_without_4f_moments_K": {"0.10": 1.9, "0.16": 0.7}, "superconducting_temperature_anisotropic_without_4f_moments_K": 1.3, "superconducting_temperature_by_mcmillans_formula_without_4f_moments_K": 1.4, "superconducting_temperature_by_allen_and_dynes_formula_without_4f_moments_K": 1.4, "superconducting_gap_without_4f_moments_meV": 0.18, "gap_spread_without_4f_moments_percent": 30, "london_penetration_depth_without_4f_moments_nm": 74, "coherence_length_without_4f_moments_nm": 280, "sommerfeld_coefficient_with_phonon_enhancement_mJ_per_K2_per_mol_of_formula_units": 6.6, "states_of_both_spins_at_fermi_level_per_eV_per_atom": 0.6, "plasma_energy_eV": 3.3, "root_mean_square_fermi_speed_1e6_m_per_s": 0.38, "coupling_weighted_logarithmic_mean_phonon_energy_meV": 10, "coupling_weighted_root_mean_square_phonon_energy_meV": 15, "lambda_times_mean_square_phonon_energy_meV2": 130, "phonon_energy_below_which_half_of_lambda_lies_meV": 10, "highest_phonon_energy_meV": 35}, "structure": {"cell": {"a": 7.051, "b": 4.463, "c": 7.755}, "sites": [["Sm", "4c", 0.0306, 0.25, 0.1809], ["Pt", "4c", 0.2793, 0.25, 0.8854], ["Al", "4c", 0.1432, 0.25, 0.5657]], "relaxed_in": "r²SCAN", "starting_structure": "a calculated one from the Materials Project"}, "ground_state": {"method": "r²SCAN", "program": "our DFT code", "energy_above_hull_meV_per_atom": 0, "magnetic_order_without_4f_moments": "none"}, "notes_on_the_results": {"notes": ["The density of states is averaged over much less than 0.1 eV, and a mean over that range differs from it.", "The anisotropic transition temperature is from equations that let the gap vary over the Fermi surface, and follow the density of states away from the Fermi level. At a quarter of that temperature, the middle 90% of the states at the Fermi level have gaps of 0.16 to 0.22 meV, a spread of 30% of their mean."]}, "run_times": {"this_property": ["Our DFT code, r²SCAN single point (12 atoms, 54 k-points): 8 s on 4 vCPUs (AMD EPYC).", "Our DFT code, r²SCAN single point (12 atoms, 400 k-points): 11 s on 16 vCPUs (AMD EPYC).", "Our DFT code, r²SCAN relaxation (12 atoms, 168 k-points, 2 steps): 9 s on 16 vCPUs (AMD EPYC).", "Our DFT code, r²SCAN DFPT electron–phonon coupling with its ground state, Boltzmann resistivity and Eliashberg equations (12 atoms, 216 k-points, 8-point q-mesh, 4,096-point fine k- and q-mesh): 35 min on 60 vCPUs (AMD EPYC).", "Together these used 35 vCPU-hours."]}}